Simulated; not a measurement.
{"formula": "Sr5Bi2OS", "space_group": "P4/mmm", "property": "infrared spectrum", "method": {"name": "r²SCAN+rVV10, from the harmonic vibrations at Γ and the Born charges, with the response to a field in r²SCAN", "program": "dft", "known_error": "In our tests of r²SCAN on 200 measured infrared and Raman lines of 41 crystals, half of the frequencies were within 1.6% and nine in ten within 7%, soft ones worst, but no intensity was compared with a measurement."}, "notes": ["By symmetry, the optical modes are 2A1g + 2Eg, seen in Raman spectra alone; 5A2u + 6Eu, seen in infrared spectra alone; and B2u, seen in neither.", "Only a few kinds of bond are examined in naming a mode's motion, so it may also stretch others.", "The lines are at their harmonic, transverse frequencies, and a negative one is imaginary. Stability away from Γ wasn't calculated. Intensities are areas, averaged over directions and for a mole of the formula as it's written. A relative one has the largest as 100, and is null where symmetry forbids the line. Brackets give the direction of the field that is absorbed. Only the main shares of the kinetic energy are given.", "The values leave out spin–orbit coupling.", "The remaining notes are on the crystal's structure and ground state.", "Without spin–orbit coupling, the gap in r²SCAN+rVV10 of a compound of Pb, Bi or Po can be far wider than the real one, as it is in PbTe and Bi₂Te₃.", "With spin–orbit coupling a gap in r²SCAN+rVV10 is usually too narrow, so it needn't be nearer the real one than the gap without."], "structure": {"cell": {"a": 4.886, "c": 11.716}, "sites": [["Sr", "1a", 0, 0, 0], ["Sr", "2e", 0, 0.5, 0.5], ["Sr", "2h", 0.5, 0.5, 0.2458], ["Bi", "2g", 0, 0, 0.2895], ["O", "1d", 0.5, 0.5, 0.5], ["S", "1c", 0.5, 0.5, 0]], "relaxed_in": "r²SCAN+rVV10", "starting_structure": "a calculated one from the Alexandria database"}, "values": {"infrared_active_lines": 11, "strongest_line_cm-1": null, "as_calculated_for_the_unstable_structure": {"strongest_line_cm-1": 327, "its_intensity_km_per_mol": 1509, "total_intensity_km_per_mol": 3612, "highest_polar_longitudinal_frequency_cm-1": 358, "lines": [{"frequency_cm-1": -53, "symmetry": "Eu (⊥ c)", "relative_intensity": 28, "raman_active": false, "kinetic_energy": "Sr 56%, S 43%"}, {"frequency_cm-1": -21, "symmetry": "A2u (∥ c)", "relative_intensity": 16, "raman_active": false, "kinetic_energy": "Sr 56%, O 41%"}, {"frequency_cm-1": 54, "symmetry": "Eg", "relative_intensity": null, "raman_active": true, "kinetic_energy": "Bi 77%, Sr 23%"}, {"frequency_cm-1": 65, "symmetry": "Eu (⊥ c)", "relative_intensity": 1, "raman_active": false, "kinetic_energy": "S 51%, Sr 39%"}, {"frequency_cm-1": 86, "symmetry": "A1g", "relative_intensity": null, "raman_active": true, "kinetic_energy": "Bi 94%"}, {"frequency_cm-1": 88, "symmetry": "B2u", "relative_intensity": null, "raman_active": false, "kinetic_energy": "Sr 100%"}, {"frequency_cm-1": 91, "symmetry": "Eu (⊥ c)", "relative_intensity": 6, "raman_active": false, "kinetic_energy": "Sr 74%, Bi 23%"}, {"frequency_cm-1": 104, "symmetry": "Eu (⊥ c)", "relative_intensity": 20, "raman_active": false, "kinetic_energy": "Sr 78%, Bi 19%"}, {"frequency_cm-1": 104, "symmetry": "A2u (∥ c)", "relative_intensity": 2, "raman_active": false, "kinetic_energy": "Sr 45%, Bi 44%"}, {"frequency_cm-1": 107, "symmetry": "Eg", "relative_intensity": null, "raman_active": true, "kinetic_energy": "Sr 77%, Bi 23%"}, {"frequency_cm-1": 127, "symmetry": "A2u (∥ c)", "relative_intensity": 5, "raman_active": false, "kinetic_energy": "Sr 93%"}, {"frequency_cm-1": 136, "symmetry": "A1g", "relative_intensity": null, "raman_active": true, "kinetic_energy": "Sr 94%"}, {"frequency_cm-1": 160, "symmetry": "Eu (⊥ c)", "relative_intensity": 13, "raman_active": false, "kinetic_energy": "Sr 94%"}, {"frequency_cm-1": 190, "symmetry": "A2u (∥ c)", "relative_intensity": 38, "raman_active": false, "kinetic_energy": "Sr 40%, O 35%, S 25%"}, {"frequency_cm-1": 288, "symmetry": "A2u (∥ c)", "relative_intensity": 10, "raman_active": false, "kinetic_energy": "S 69%, Sr 18%"}, {"frequency_cm-1": 327, "symmetry": "Eu (⊥ c)", "relative_intensity": 100, "raman_active": false, "kinetic_energy": "O 89%", "motion": "stretches Sr–O"}]}}, "ground_state": {"method": "r²SCAN+rVV10", "program": "dft", "energy_above_hull_meV_per_atom": 76, "magnetic_order": "none"}, "notes_on_the_results": {"notes": ["No line or strength counts as a value, since the structure is unstable.", "The Born charges, as means over directions and each element's atoms, are 2.30 for Sr, −2.84 for Bi, −3.03 for O and −2.80 for S. A line's dipole needn't follow from the mean Born charges, since their principal values run from 1.91 to 3.32 for Sr, from −3.43 to −2.24 for O and from −3.62 to −2.39 for S.", "An imaginary frequency means that in r²SCAN+rVV10 the crystal would distort along that vibration. Moving the atoms along the vibration at 53i cm⁻¹ would lower the space group to Amm2 or Pmm2, or further, depending on how its components are combined."]}, "run_times": {"this_property": ["r²SCAN+rVV10 finite-difference Γ-point phonons with their ground state (9 atoms, 100 k-points): 68 s on 16 vCPUs (Intel Xeon).", "r²SCAN DFPT permittivity and Born charges with their ground state (9 atoms, 100 k-points, further k-points of its own for the field's response): 45 s on 16 vCPUs (Intel Xeon).", "Together these used 30 vCPU-minutes."]}}